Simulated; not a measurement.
{"formula": "Gd", "space_group": "P6_3/mmc", "property": "orbital make-up of the electronic states", "method": {"name": "r²SCAN, with Löwdin's projections of the states", "program": "our DFT code", "known_error": "In our tests on 61 crystals, our DFT code and VASP agreed within 0.05 eV on a centre and 1 point on a share nine times in ten, but another choice of orbitals often changes a share by 10 to 60% of itself, and typically moves a centre by 0.1 eV, or by 0.3 for an early metal's d and 0.7 for a metal's p."}, "notes": ["Our DFT code projects the states on free atoms' orbitals, made orthogonal by Löwdin's method, and our own script averages over energy, so counts and shares are approximate.", "A shell's centre is the mean energy of the middle 80% of its filled states, over all its element's atoms, and its marks are the means around their 10% and 90% points. Its count includes its share of the bonds, so a formally empty shell has one too.", "r²SCAN puts Gd's filled 4f states about 3 eV too high, and its empty ones too low.", "Energies are from the Fermi level, and states are counted down to −12 eV, or −17 for Gd 5d. A shell may have gaps between its marks, so its centre is a mean and needn't be a level. Weight in a distant band can pull a mark far out, and the centre too.", "Densities of states are of both spins, and are converged to about 5%, except beside narrow peaks and in dips. Those at the Fermi level are averaged over about 0.1 eV, so beside a steep edge they take in its tail.", "The rest of the states lies in shells that aren't named, such as most elements' outer s, or in no orbital, as between the atoms. Most metals' empty p shells aren't projected on, so their neighbours' counts and shares take in part of that weight.", "The d shell of Gd is wide enough to take in part of the neighbours' states, so its weight in the filled states and at the Fermi level can be too high.", "These states are calculated without spin–orbit coupling, which would split Gd 4f.", "The remaining notes are on the crystal's structure and ground state.", "r²SCAN can choose the wrong magnetic order in a metal."], "caution": "The crystal's structure or ground state is in some doubt; see the notes after the results.", "values": {"filled_shells": {"Gd 5d": {"electrons_per_atom": 2.1, "centre_eV": -1.2, "lower_mark_eV": -2.4, "upper_mark_eV": -0.3}, "Gd 4f": {"electrons_per_atom": 7.0, "centre_eV": -5.79, "lower_mark_eV": -5.9, "upper_mark_eV": -5.7}}, "states_at_the_fermi_level_per_eV_per_atom": 0.64, "mean_states_per_eV_per_atom_in_ranges_from_the_fermi_level": {"−1.5 to 0 eV": 1.15, "−0.3 to 0 eV": 0.67, "0 to 0.3 eV": 1.62, "0 to 1.5 eV": 4.43}, "shares_at_the_fermi_level_percent": {"Gd 5d": 88, "Gd 4f": 3, "the rest": 9}, "states_at_the_fermi_level_per_eV_per_atom_of_its_element": {"Gd 5d": 0.57, "Gd 4f": 0.017}}, "structure": {"cell": {"a": 3.664, "c": 11.835}, "sites": [["Gd", "2a", 0, 0, 0], ["Gd", "2c", "1/3", "2/3", 0.25]], "relaxed_in": "r²SCAN", "starting_structure": "a calculated one from the Materials Project"}, "ground_state": {"method": "r²SCAN", "program": "our DFT code", "energy_above_hull_meV_per_atom": 32, "magnetic_order": "antiferromagnetic"}, "notes_on_the_results": {"notes": ["Within 1.5 eV of the Fermi level the density of states, per eV and atom and averaged over about 0.1 eV, is highest (18.38) at +1.45 eV. Within 1.5 eV of the Fermi level it is lowest (0.59) at −0.10 eV.", "The remaining notes are on the crystal's structure and ground state.", "Another structure of this formula, a measured one (COD 9010991) in space group P6_3/mmc too but with its atoms arranged differently, lies 32 meV per atom below the crystal.", "A non-collinear magnetic order, of which none was calculated, is likely to be lower.", "In its magnetic order, a distortion shifts atoms by up to 0.05 Å, which is averaged out in the structure that is given."]}, "run_times": {"this_property": ["Our DFT code, r²SCAN single point with density of states (4 atoms, 363 k-points, 2,646-point k-mesh for the density of states, spin-polarised): 39 s on 16 vCPUs (AMD EPYC)."]}}